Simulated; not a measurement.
{"formula": "La2RhGe3", "space_group": "Fmmm", "property": "Bader charges", "method": {"name": "r²SCAN, with Bader's analysis of the density", "program": "our DFT code", "known_error": "In our tests on over 100 crystals, our DFT code's and VASP's mean charges of an element differed by 0.01 e in the median, and by about 0.3 e at most, in perchlorates, where our DFT code's match a calculation with all the electrons."}, "notes": ["Sites are numbered by element in the order of the structure's list, and are given only where an element's atoms differ by 0.05 e or more.", "A Bader charge is not an oxidation state: in a salt it's usually smaller, and in an alloy it also counts how the atoms share the space.", "Our own script averages the atoms' charges, and gives any maximum of the density on a bond between two like atoms of a non-metal or metalloid to those atoms.", "Electrons between the atoms, as in an electride, count as an atom's unless the density has a maximum there."], "values": {"mean_charges_e": {"La": 1.56, "Rh": -1.04, "Ge": -0.69}, "charges_of_unlike_sites_e": {"La1": 1.59, "La2": 1.53}, "mean_basin_volumes_Å3": {"La": 22.5, "Rh": 24.0, "Ge": 22.9}}, "structure": {"cell": {"a": 8.668, "b": 8.582, "c": 14.79}, "sites": [["La", "8f", 0.25, 0.25, 0.25], ["La", "8g", 0.2464, 0, 0], ["Rh", "8i", 0, 0, 0.1657], ["Ge", "8i", 0, 0, 0.3313], ["Ge", "16m", 0, 0.2484, 0.0845]], "relaxed_in": "r²SCAN", "starting_structure": "a calculated one from the Alexandria database"}, "ground_state": {"method": "r²SCAN", "program": "our DFT code", "energy_above_hull_meV_per_atom": 0, "magnetic_order": "none"}, "run_times": {"this_property": ["Our DFT code, r²SCAN single point with Bader charges (12 atoms, 360 k-points): 17 s on 16 vCPUs (AMD EPYC)."]}}